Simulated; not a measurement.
{"formula": "Nb6VAl", "space_group": "Cmmm", "property": "electric field gradients and quadrupole couplings", "method": {"name": "r²SCAN", "program": "dft", "known_error": "In our tests on 74 crystals, none a known magnet or with a U, 83 quadrupole couplings lay typically 10% from the measured ones, but small ones can be far off, and in four salts with nearly degenerate d orbitals Fe's Mössbauer splittings were mostly 1.6 to 3 times too large."}, "notes": ["The gradients are for atoms at rest. Vzz is the tensor's principal value of largest size. A coupling is the size of eQVzz/h, for the isotope's tabulated quadrupole moment Q (Stone, IAEA, INDC(NDS)-0833, 2021). A site's number counts its element's sites in the structure's order.", "The gradients are those of the magnetic state, whose order, uneven filling of the orbitals or slight distortion can give a site a gradient or an asymmetry that the structure's symmetry forbids. Where it makes a site's atoms differ, the largest is given. An NQR line leaves out the hyperfine field of that order, which would split it.", "The remaining notes are on the crystal's structure and ground state.", "r²SCAN can give a metal moments that are too large, or that the real one lacks, and can choose the wrong order."], "caution": "Some of these results are doubtful; see the notes after them.", "values": {"sites": {"Nb1": {"Vzz_1e21_V_per_m2": -1.6, "asymmetry": 0.76, "isotope": "93Nb", "quadrupole_coupling_size_MHz": 12.4, "highest_NQR_line_MHz": 1.97}, "Nb2": {"Vzz_1e21_V_per_m2": -2.38, "asymmetry": 0.11, "isotope": "93Nb", "quadrupole_coupling_size_MHz": 18.4, "highest_NQR_line_MHz": 3.07}, "Nb3": {"Vzz_1e21_V_per_m2": -3.02, "asymmetry": 0.22, "isotope": "93Nb", "quadrupole_coupling_size_MHz": 23.3, "highest_NQR_line_MHz": 3.87}, "V": {"Vzz_1e21_V_per_m2": 3.25, "asymmetry": 0.3, "isotope": "51V", "quadrupole_coupling_size_MHz": 4.09, "highest_NQR_line_MHz": 0.868}, "Al": {"Vzz_1e21_V_per_m2": -1.0, "asymmetry": 0.1, "Vzz_axis": "along b", "isotope": "27Al", "quadrupole_coupling_size_MHz": 3.56, "highest_NQR_line_MHz": 1.07}}}, "structure": {"cell": {"a": 6.617, "b": 9.131, "c": 4.566}, "sites": [["Nb", "4e", 0.25, 0.25, 0], ["Nb", "4h", 0.2309, 0, 0.5], ["Nb", "4j", 0, 0.2584, 0.5], ["V", "2a", 0, 0, 0], ["Al", "2b", 0.5, 0, 0]], "relaxed_in": "r²SCAN", "starting_structure": "a calculated one from the Alexandria database"}, "ground_state": {"method": "r²SCAN", "program": "dft", "energy_above_hull_meV_per_atom": 68, "magnetic_order": "ferromagnetic"}, "notes_on_the_results": {"notes": ["By Löwdin's projections, Al's p orbital along the axis of Vzz holds 0.86 electrons, and the two across it 0.83 each on average. These counts move charge from anions to cations, so they compare only between sites with like neighbours, and to about 0.03 electron. In our tests an imbalance of under 0.2 electron followed the gradient poorly.", "At Nb1, Nb2, Nb3 and V, a coarser mesh of k-points may change the gradient by up to a quarter, or by 0.04 × 10²¹ V/m² where it is small."]}, "run_times": {"this_property": ["r²SCAN single point with electric field gradients, 2 runs (8 atoms, spin-polarised): 36 s (1,408 k-points) and 48 s (2,808 k-points) on 16 vCPUs (AMD EPYC).", "r²SCAN single point (8 atoms, 648 k-points, spin-polarised): 21 s on 16 vCPUs (AMD EPYC).", "Together these used 28 vCPU-minutes."]}}